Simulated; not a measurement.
{"what": "Decomposition of SiBr3Cl in the gas", "formula": "SiBr3Cl", "about": "The first step by which one uncharged molecule falls into two, in the gas, which competes with atomic layer deposition. Routes of several steps, chains of radicals, reactions between molecules and those on surfaces weren't searched, and any of them can be far faster. The molecule is a precursor, a co-reactant or a possible by-product of a cycle that deposits a conductor, and may never have been made. Formulas show which atoms are joined, and no multiple bonds.", "method": {"program": "The DFT code, in Gaussian basis sets, with all electrons and scalar relativity (X2C), but for the values that are marked as in plane waves.", "search": "The learned potential OrbMol-v2 searched each species' shapes, conformers and spins. It also ranked the breaking of every bond outside a ring, and the usual eliminations, in which an atom or group moves through a ring of up to six to another that then leaves. It sought the saddles of up to six with low products. DFT followed the loss of each ligand from a metal, and what the potential found likeliest of the rest. Retro-ene steps, those that break two bonds of a ring, and most within one alkyl group weren't searched.", "structures": "The lowest few forms of each low spin, and the saddles, were relaxed in PBE0-D3(BJ), which also gave the harmonic vibrations. That used x2c-TZVPPall on C and H, and the energies' basis on other atoms.", "energies": "Single points on those structures, each with a search for lower electronic states, in x2c-TZVPPall (quadruple zeta from K on) with added diffuse functions, and with no counterpoise correction. Open shells are unrestricted, and so is a singlet where that lowers it. Each species has the spin that is lowest in ωB97M-V, which is the main method, and a saddle has the molecule's. ωB97M(2) is a double hybrid, which can fail badly for a partly filled d shell.", "CCSD(T)": "On restricted Hartree–Fock orbitals, in x2c-TZVPPall, plus MP2's change on going to x2c-QZVPPall with added diffuse functions. Hf to Hg instead have cc-pwCVTZ-PP and cc-pwCVQZ-PP, with core potentials. The valence is correlated, with any shells just under it. It isn't extrapolated to a complete basis.", "plane_waves": "Four functionals that are used on metals' surfaces are shown for comparison, and enter no rate. They are PAW single points on the same structures and spins, with 10 Å or more between periodic images, and cutoffs centred on 510 or 570 eV. RPBE has no dispersion, and optB88-vdW is close kin to rev-vdW-DF2, so their agreement shows little.", "thermal_terms": "An ideal gas of rigid rotors with unscaled harmonic vibrations, in one conformer. The entropy of modes under about 100 cm⁻¹ is damped by Grimme's formula. All the methods share these terms, and the spin–orbit shift.", "charges_and_bond_orders": "Intrinsic charges come from the DFT code's own form of intrinsic atomic orbitals, and bond orders are Wiberg–Mayer indices in similar orbitals.", "rates": "A channel with a saddle has transition-state theory's rate, with no tunnelling. One without is a rough ceiling, as no path was calculated: the equilibrium constant, times the rate at which its products would rejoin at every collision of hard spheres 5 Å across. That ceiling and kT/h cap every channel. A barrier to rejoining, a change of spin or the need to line up can make the real rate lower by powers of ten. Each is then slowed to 100 Pa of N2 by Lindemann and Hinshelwood's formula, with strong collisions and harmonic states. They're forward rates alone, and an error of 10 kJ/mol changes one 8-fold at 300 °C. The shared entropies' error can be tenfold too, and isn't in the spread."}, "check_against_measurements": "On 36 measured main-group bond enthalpies (nearly all to H, halogens or alkyls, and none of them to Ga or In), ωB97M-V is off by a mean of 10 kJ/mol (3.1%), and passes the marks that were set beforehand. Against 5 measured rates of silanes' and aluminium alkyls' eliminations at high pressure, the rates were off by a mean factor of 18.1 in ωB97M-V, 19.8 in PBE0-D3(BJ) and 86.0 in r²SCAN-D4. As free-energy barriers, in ωB97M-V, 8 differences between them of over 0.2 eV (0.68 on average) were 29% off, and 100% had the right sign. So ωB97M-V missed our pass mark (tenfold, with differences under 50% off and 85% right in sign). No transition metal's rate was checked, nor the slowing at low pressure.", "searched": {"starts_of_the_molecule": 16, "channels_ranked_by_the_learned_potential": 4, "saddles_sought": 0, "saddles_that_it_found": 0}, "channels": [{"reaction": "SiBr3Cl → SiBr2Cl + Br", "how": "a covalent bond breaks", "products_less_the_molecule": {"enthalpy_at_298_K_kJ_per_mol": {"ωB97M-V": 367.5, "PBE0-D3(BJ)": 360.5, "r²SCAN-D4": 357.3, "ωB97M(2)": 375.2, "CCSD(T)": 371.7}, "agreement": "They agree on its sign, and span 18 kJ/mol, or 5% of ωB97M-V's.", "the_same_in_plane_waves": {"rev-vdW-DF2": 350.5, "r²SCAN+rVV10": 360.6, "optB88-vdW": 346.7, "RPBE": 321.1}, "spin–orbit_shift_within_those_kJ_per_mol (only degenerate radicals' and atoms' first-order lowering)": -15.4, "PBE0-D3(BJ)_entropy_at_298_K_and_1_bar_J_per_mol_K": 151}, "ceiling_on_the_forward_rate_at_300_°C": {"log10_per_s_in_100_Pa_of_N2": {"ωB97M-V": -17.1, "PBE0-D3(BJ)": -16.6, "r²SCAN-D4": -16.3, "ωB97M(2)": -17.8, "CCSD(T)": -17.5}, "in_ωB97M-V": {"at_high_pressure": {"log10_per_s": -15.9, "Arrhenius_energy_kJ_per_mol": 366, "log10_of_the_prefactor_per_s": 17.5}, "log10_of_the_share_of_10_Pa_of_this_reactant_that_this_step_alone_would_split_at_equilibrium": -10.8}}}, {"reaction": "SiBr3Cl → SiBr3 + Cl", "how": "a covalent bond breaks", "products_less_the_molecule": {"enthalpy_at_298_K_kJ_per_mol": {"ωB97M-V": 444.2, "PBE0-D3(BJ)": 426.0, "r²SCAN-D4": 423.4, "ωB97M(2)": 441.2, "CCSD(T)": 435.5}, "agreement": "They agree on its sign, and span 21 kJ/mol, or 5% of ωB97M-V's.", "the_same_in_plane_waves": {"rev-vdW-DF2": 416.6, "r²SCAN+rVV10": 426.1, "optB88-vdW": 411.5, "RPBE": 387.7}, "spin–orbit_shift_within_those_kJ_per_mol (only degenerate radicals' and atoms' first-order lowering)": -3.7, "PBE0-D3(BJ)_entropy_at_298_K_and_1_bar_J_per_mol_K": 142}, "ceiling_on_the_forward_rate_at_300_°C": {"log10_per_s_in_100_Pa_of_N2": {"ωB97M-V": -23.6, "PBE0-D3(BJ)": -22.1, "r²SCAN-D4": -21.8, "ωB97M(2)": -23.4, "CCSD(T)": -22.9}, "in_ωB97M-V": {"at_high_pressure": {"log10_per_s": -23.2, "Arrhenius_energy_kJ_per_mol": 443, "log10_of_the_prefactor_per_s": 17.2}, "log10_of_the_share_of_10_Pa_of_this_reactant_that_this_step_alone_would_split_at_equilibrium": -14.5}}}], "these_channels_together": {"conditions": "10 Pa of the vapour in 100 Pa of N2. In ωB97M-V at 300 °C the fastest is SiBr3Cl → SiBr2Cl + Br, which has only a ceiling. It's for single molecules, with no oligomer counted.", "fastest_of_them_at_300_°C": "the same in every method", "log10_of_the_ceiling_on_the_forward_rate_per_s": {"100 °C": {"ωB97M-V": -34.2, "PBE0-D3(BJ)": -33.3, "r²SCAN-D4": -32.8, "ωB97M(2)": -35.2, "CCSD(T)": -34.8}, "200 °C": {"ωB97M-V": -23.8, "PBE0-D3(BJ)": -23.0, "r²SCAN-D4": -22.7, "ωB97M(2)": -24.5, "CCSD(T)": -24.2}, "300 °C": {"ωB97M-V": -17.1, "PBE0-D3(BJ)": -16.6, "r²SCAN-D4": -16.3, "ωB97M(2)": -17.8, "CCSD(T)": -17.5}, "400 °C": {"ωB97M-V": -12.6, "PBE0-D3(BJ)": -12.1, "r²SCAN-D4": -11.9, "ωB97M(2)": -13.1, "CCSD(T)": -12.9}}, "spread_across_methods_in_powers_of_ten": {"100 °C": 2.4, "200 °C": 1.8, "300 °C": 1.5, "400 °C": 1.2}, "°C_at_which_the_ceiling_on_the_forward_rate_reaches_0.01_per_s": {"ωB97M-V": "over 800", "PBE0-D3(BJ)": "over 800", "r²SCAN-D4": "over 800", "ωB97M(2)": "over 800", "CCSD(T)": "over 800"}, "°C_at_which_SiBr3Cl → SiBr2Cl + Br_alone_would_split_1%_of_10_Pa_of_its_reactant_at_equilibrium": {"ωB97M-V": "over 800", "PBE0-D3(BJ)": "over 800", "r²SCAN-D4": "over 800", "ωB97M(2)": "over 800", "CCSD(T)": "over 800"}}, "species": [{"species": "SiBr3Cl", "spin_in_ωB97M-V": "singlet", "in_PBE0-D3(BJ)": {"bond_lengths_Å": {"Si–Cl": [2.03], "Si–Br": [2.19]}, "dipole_moment_D": 0.17, "highest_filled_level_eV": -8.67, "orbital_gap_eV": 7.1, "zero_point_energy_kJ_per_mol": 15.1, "entropy_at_298_K_J_per_mol_K": 376, "atoms_Å": "Cl 0.000 0.000 0.000; Si 0.144 -1.011 -1.753; Br 0.957 0.320 -3.289; Br 1.475 -2.729 -1.486; Br -1.846 -1.702 -2.351"}}, {"species": "Br", "spin_in_ωB97M-V": "doublet"}, {"species": "SiBr2Cl", "spin_in_ωB97M-V": "doublet", "in_PBE0-D3(BJ)": {"bond_lengths_Å": {"Si–Cl": [2.05], "Si–Br": [2.21]}, "atoms_Å": "Cl 0.000 0.000 0.000; Si 1.982 0.293 -0.420; Br 2.439 2.455 -0.351; Br 3.217 -0.803 1.050"}}, {"species": "SiBr3", "spin_in_ωB97M-V": "doublet", "in_PBE0-D3(BJ)": {"bond_lengths_Å": {"Si–Br": [2.21]}, "atoms_Å": "Br 0.000 0.000 0.000; Si -1.022 -0.839 -1.774; Br -1.176 -3.039 -1.588; Br -3.040 0.046 -1.972"}}, {"species": "Cl", "spin_in_ωB97M-V": "doublet"}], "relaxed_again_in_plane_waves": {"method": "From the same search, relaxed in rev-vdW-DF2 with the spin held, and with vibrations by finite differences. Its entropy is harmonic, at 1 bar, with softer modes raised to 50 cm⁻¹.", "species": [{"species": "SiBr3Cl", "in_rev-vdW-DF2": {"spin": "singlet", "entropy_at_298_K_J_per_mol_K": 383, "wavenumbers_cm⁻¹_(imaginary_as_negative)": "92 92 146 150 150 270 474 474 557"}}]}, "run_times": ["search over shapes, conformers and spins, with the learned potential OrbMol-v2, 3 runs (4 to 5 atoms): 13 to 14 s each on 4 vCPUs (AMD EPYC, Intel Xeon).", "rev-vdW-DF2 relaxations and vibrations in plane waves, in the DFT code (5 atoms): 341 s on 8 vCPUs (AMD EPYC).", "single points in four functionals in plane waves, in the DFT code, 6 runs (1 to 5 atoms): 70 to 276 s each on 8 vCPUs (AMD EPYC).", "PBE0-D3(BJ) relaxations and vibrations, in the DFT code, 5 runs (1 to 5 atoms): 5 to 458 s each on 4 vCPUs (AMD EPYC).", "single points in four functionals, with PBE0's charges and bond orders, in the DFT code, 5 runs (1 to 5 atoms): 4 to 75 s each on 4 vCPUs (AMD EPYC).", "survey of the ways to fall apart, with the learned potential OrbMol-v2 (5 atoms): 16 s on 4 vCPUs (Intel Xeon).", "CCSD(T) in a triple-zeta basis, and MP2 in a quadruple-zeta one, in the DFT code (5 atoms): 25 s on 16 vCPUs (AMD EPYC).", "CCSD(T) in a triple-zeta basis, and MP2 in a quadruple-zeta one, in the DFT code, 2 runs (1 atoms): 3 to 4 s each on 4 vCPUs (AMD EPYC).", "CCSD(T) in a triple-zeta basis, and MP2 in a quadruple-zeta one, in the DFT code, 2 runs (4 atoms): 89 to 152 s each on 8 vCPUs (AMD EPYC)."]}